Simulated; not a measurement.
{"formula": "Cu3Au3Zn8", "space_group": "P-1", "property": "relaxed structure and formation energy", "method": {"name": "r²SCAN", "program": "dft", "known_error": "On alloys and other crystals with few anions or none in our tests, it missed measured formation enthalpies by 0.05 eV per atom and volumes by 1.5% on average. Its competing phases and elements may have used any of our builds. Put on one zero, their energies agreed within 0.13 meV per atom in nine of ten, but about one magnetic run in fifty ended in another state."}, "notes": ["The values with spin–orbit coupling rest on a further run, with no atom moved. All the others leave it out.", "The hull is built from a list of measured and predicted phases of these elements, in the same method. Most of those were relaxed by a learned potential and then loosely by DFT, which in a few left the potential's cell as it was.", "In our tests the cohesive energies of 22 transition metals missed by 0.4 eV per atom on average, and a compound carries its elements' errors in proportion.", "The states at the Fermi level are averaged over about 0.1 eV.", "A label such as Cu1 counts that element's sites, in the structure's order.", "The formation energy is relative to fcc Cu, fcc Au and hcp Zn.", "Our list of phases has no other structure of this formula, so none was compared."], "structure": {"cell": {"a": 4.271, "b": 6.79, "c": 7.576, "alpha": 93.73, "beta": 97.68, "gamma": 104.75}, "sites": [["Cu", "1a", 0, 0, 0], ["Cu", "2i", 0.4045, 0.8538, 0.1795], ["Au", "1g", 0, 0.5, 0.5], ["Au", "2i", 0.2497, 0.74, 0.8364], ["Zn", "2i", 0.0371, 0.0531, 0.6687], ["Zn", "2i", 0.2033, 0.3613, 0.9423], ["Zn", "2i", 0.4209, 0.5064, 0.2881], ["Zn", "2i", 0.4816, 0.8218, 0.5282]], "relaxed_in": "r²SCAN", "before_relaxation": {"source": "a calculated one from the Alexandria database", "space_group": "P-1", "cell": {"a": 4.256, "b": 6.873, "c": 7.787, "alpha": 92.7, "beta": 98.49, "gamma": 103.97}, "sites": [["Cu", "1a", 0, 0, 0], ["Cu", "2i", 0.4271, 0.8462, 0.1625], ["Au", "1g", 0, 0.5, 0.5], ["Au", "2i", 0.2457, 0.7513, 0.8214], ["Zn", "2i", 0.0135, 0.0628, 0.6695], ["Zn", "2i", 0.1796, 0.3706, 0.9351], ["Zn", "2i", 0.4021, 0.4974, 0.2766], ["Zn", "2i", 0.4958, 0.8129, 0.5124]]}}, "values": {"formation_energy_eV_per_atom": -0.065, "energy_above_hull_meV_per_atom": 107, "cohesive_energy_eV_per_atom": 2.47, "band_gap_eV": 0.0, "states_at_fermi_level_per_eV_per_atom": 0.26, "unenhanced_sommerfeld_coefficient_mJ_per_K2_per_mol_of_atoms": 0.62, "density_g_per_cm3": 10.34, "volume_Å3_per_atom": 14.96, "magnetic_order": "none", "formation_energy_with_spin_orbit_eV_per_atom": -0.071, "band_gap_with_spin_orbit_eV": 0.0, "states_at_fermi_level_with_spin_orbit_per_eV_per_atom": 0.26, "dimensions_of_bonding": 3, "is_polar": false, "nearest_neighbours_Å": {"Cu–Zn": 2.41, "Zn–Zn": 2.45, "Au–Zn": 2.56, "Cu–Au": 2.61}, "neighbours": {"Cu1": "4 Zn (2 at 2.47 and 2 at 2.58 Å), 4 Cu (2 at 2.50 and 2 at 3.02 Å) and 4 Au (2 at 2.61 and 2 at 3.27 Å)", "Cu2": "7 Zn at 2.41 to 2.92 Å, 2 Cu at 2.50 and 3.02 Å and 2 Au at 2.61 and 2.80 Å", "Au1": "6 Zn (2 at 2.56, 2 at 2.57 and 2 at 2.77 Å) and 2 Au at 2.85 Å", "Au2": "4 Cu (2 at 2.61, 1 at 2.80 and 1 at 3.27 Å), 7 Zn at 2.65 to 2.94 Å and 1 Au at 2.85 Å", "Zn1": "3 Cu (1 at 2.41, 1 at 2.52 and 1 at 2.58 Å), 6 Zn at 2.54 to 3.01 Å and 1 Au at 2.83 Å", "Zn2": "3 Cu (1 at 2.47, 1 at 2.64 and 1 at 2.70 Å), 5 Zn at 2.58 to 3.03 Å and 3 Au (2 at 2.71 and 1 at 2.94 Å)", "Zn3": "4 Au at 2.56 to 2.92 Å, 1 Cu at 2.56 Å and 4 Zn at 2.58 to 2.79 Å", "Zn4": "7 Zn at 2.45 to 3.01 Å, 2 Au at 2.57 and 2.69 Å and 2 Cu at 2.65 and 2.92 Å"}, "lowest_mixture_of_other_formulas": [{"formula": "Cu5Zn8", "space_group": "I-43m", "share_of_atoms": 0.557, "formation_energy_eV_per_atom": -0.126, "structure_is_from": "the Materials Project"}, {"formula": "AuZn", "space_group": "P2_13", "share_of_atoms": 0.414, "formation_energy_eV_per_atom": -0.232, "structure_is_by_analogy": true}, {"formula": "AuZn3", "space_group": "Pm-3n", "share_of_atoms": 0.029, "formation_energy_eV_per_atom": -0.18, "structure_is_from": "the Materials Project"}], "energy_above_that_mixture_meV_per_atom": 107}, "notes_on_the_results": {"notes": ["DFT reaches this structure both by itself and after a learned potential has taken the relaxation's first steps. No distortion of lower symmetry was looked for, except any that an order of spins or orbitals brings, so the crystal may be unstable against one.", "The AuZn in the mixture lies 10 meV per atom below a measured form, which is in space group Pm-3m (COD 1510322).", "No lower state came from starting with parallel spins."]}, "run_times": {"relaxation_and_ground_state": ["The learned potential PET-MAD, first guess at the structure, which DFT may not use (14 atoms): 11 s on 4 vCPUs (AMD EPYC).", "r²SCAN single point, 2 runs (14 atoms, 48 k-points, spin-polarised): 39 to 42 s each on 4 vCPUs (Intel Xeon).", "r²SCAN single point, 4 runs (14 atoms): from 24 s (168 k-points, spin-polarised, light settings) to 43 s (480 k-points) on 16 vCPUs (Intel Xeon), summing to 2.1 min.", "r²SCAN relaxation, 3 runs (14 atoms): from 12 s (84 k-points, 5 steps) to 79 s (480 k-points, 5 steps) on 16 vCPUs (Intel Xeon), summing to 2.4 min.", "r²SCAN single point with band energies (14 atoms, 240 k-points, bands at 574 k-points): 41 s on 16 vCPUs (Intel Xeon).", "r²SCAN single point with density of states (14 atoms, 96 k-points, 768-point k-mesh for the density of states): 25 s on 16 vCPUs (Intel Xeon).", "r²SCAN+SOC single point with density of states (14 atoms, 96 k-points, 768-point k-mesh for the density of states): 2.1 min on 16 vCPUs (Intel Xeon).", "Together these used 2.2 vCPU-hours."]}}